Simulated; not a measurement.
{"property": "how strain changes a point defect's energies", "host": "zinc-blende ZnSe", "formula": "ZnSe", "defect": "Al on a site of Zn paired with an interstitial H", "symbol": "Al_Zn–H_i", "method": "Plane-wave PAW DFT, in a supercell of 256 sites with one k-point away from Γ, Gaussian smearing of 0.01 eV and no symmetry, at 0 K and without vibrations, dispersion or spin–orbit coupling. Each charge starts from its own lowest site, structure and spin, which a search of many sites, rebonded shapes and random moves had found in r²SCAN and HSE06, without strain and with an older build. HSE06 relaxed the atoms to 0.005 eV/Å without strain, and to 0.01 at each strain of the series. DD-r²SCAN and r²SCAN each moved the atoms again, without strain. Each method has its own lattice and elastic constants, and its cutoff's middle is 510 eV in HSE06, 570 eV in DD-r²SCAN and 570 eV in r²SCAN. DD-r²SCAN is a dielectric-dependent global hybrid on r²SCAN, whose 15.6% of exact exchange is the inverse of r²SCAN's optical permittivity. G₀W₀ gives only the slope of the host's gap, on r²SCAN's orbitals and lattice and among 6×6×6 k-points. Each relaxed cell was searched for lower electronic states. A strained one starts from the unstrained structure and magnetic order, so another form may come lower under strain. Dipoles come from the stress less the perfect supercell's, averaged over the defect's own symmetry. Charged formation energies have Kumagai and Oba's correction, with r²SCAN's static permittivity and its slope in the strain. Their dipoles take the band edge's own slope, in place of the program's estimated offset.", "known_error": "Against measurements, and as a share of their mean size, HSE06 missed the volumes of 12 dopants in Si, Ge, GaAs and diamond by 20% on average, the pressure shifts of 16 levels in Si, Ge, GaAs and InP by 19%, and the traceless dipoles of 6 defects in Si and diamond by 26%, with every clear sign right. Most of those levels' shifts are largely the band's own. No other host was checked, and so no oxide or nitride.", "definitions": "Strain and stress are positive in tension. The conventional cell's a lies along x and its b in the plane of x and y, and tensors are listed as xx, yy, zz, yz, xz and xy. The elastic dipole is minus the formation energy's slope in the strain, with the atoms' chemical potentials fixed. The relaxation volume is that energy's slope in the pressure, where 1 Å³ is 6.24 meV/GPa. It's the crystal's change of volume at a fixed number of sites. An atom's listed neighbours are only its nearest, and may leave out bonds that are over about a tenth longer. A charged defect's values depend on where its electrons go, and have the Fermi level tied to the valence band's top unless they name the conduction band. Where a strain splits either edge, dipoles and slopes take its mean, while the series takes the highest valence state and the lowest conduction one. Under biaxial strain the crystal is a film on the named plane with a free face, and under uniaxial stress a bar along the named direction with free sides, both by linear elasticity. Slopes are for the printed orientation under each equivalent plane or direction. The series takes at each sign the one that lowers the energy most, as if the defect could turn. Each charge is oriented and turned by itself, so the difference of two charges' printed slopes needn't be a level's.", "notes": ["At the charge +2: In the search this pair lay above its separated parts at every Fermi level, so it isn't bound, and would last only while they can't move.", "At a biaxial strain of -2% in HSE06, the charge +2 may have changed its form, as an atom moved 0.42 Å."], "host_crystal": {"space_group": "F-43m", "a_b_c_Å": {"HSE06": [5.701, 5.701, 5.701], "DD-r²SCAN": [5.664, 5.664, 5.664], "r²SCAN": [5.667, 5.667, 5.667]}, "volume_per_atom_Å3": {"HSE06": 23.16, "DD-r²SCAN": 22.71, "r²SCAN": 22.74}, "bulk_modulus_GPa": {"HSE06": 62, "DD-r²SCAN": 67, "r²SCAN": 65}, "elastic_constants_in_HSE06_GPa": {"C11": 87, "C12": 50, "C44": 40}, "band_gap_eV": {"HSE06": 2.34, "DD-r²SCAN": 2.82, "r²SCAN": 1.88}, "gap_under_pressure_meV_per_GPa": {"HSE06": 72.2, "DD-r²SCAN": 69.9, "r²SCAN": 65.7, "G₀W₀": 77.5}, "dipole_to_add_per_unit_charge_for_the_conduction_band_in_HSE06_eV": [4.5, 4.5, 4.5, 0.0, 0.0, 0.0]}, "states": [{"charge": 2, "net_spin_μB": 0, "structure_in_HSE06": {"point_group_within_0.04_Å": "m", "in_words": "One H lies between the sites, with 1 Se at 1.47 Å. One Al has 4 Se at 2.38 to 2.47 Å, and lies 0.21 Å from a site of Zn, which in the perfect crystal has 4 neighbours at a mean 2.47 Å. The host's other largest moves are Zn by 0.78 Å and Se by 0.42 Å.", "nearest_atoms_Å": ["Al 1.03 -0.33 1.03", "H -1.03 0.33 -1.03", "Se -0.27 1.33 -0.27", "Zn -2.43 -0.69 -2.43", "Se 2.35 1.15 2.35", "Se -0.50 -1.67 2.29", "Se 2.30 -1.67 -0.50"]}, "Bader_charges_and_volumes_in_HSE06": "H -0.09 e and 7.0 Å³; Al +2.22 e and 6.5 Å³; the perfect host's Se -0.86 e and 31.6 Å³; the perfect host's Zn +0.86 e and 14.7 Å³", "elastic_dipole_eV": {"HSE06": [8.6, 7.7, 8.6, 0.4, 1.4, 0.4], "DD-r²SCAN": [9.0, 8.2, 9.0, 0.4, 1.3, 0.4], "r²SCAN": [9.1, 8.3, 9.1, 0.4, 1.2, 0.4]}, "relaxation_volume_Å3": {"HSE06": 21.4, "DD-r²SCAN": 21.0, "r²SCAN": 21.6}, "relaxation_volume_with_the_Fermi_level_at_the_conduction_band_Å3": {"HSE06": 44.6, "DD-r²SCAN": 43.4, "r²SCAN": 42.7}, "slopes_of_the_formation_energy": {"meV_per_%_of_biaxial_strain": {"(0 0 1), (1 0 0)": {"HSE06": -64, "DD-r²SCAN": -66, "r²SCAN": -68}, "(0 1 0)": {"HSE06": -83, "DD-r²SCAN": -84, "r²SCAN": -83}}, "meV_per_%_of_strain_under_uniaxial_stress": {"[1 1 0], [0 1 1]": {"HSE06": -37, "DD-r²SCAN": -38, "r²SCAN": -38}, "[1 -1 0], [1 0 -1], [0 1 -1]": {"HSE06": -28, "DD-r²SCAN": -29, "r²SCAN": -30}, "[1 0 1]": {"HSE06": -55, "DD-r²SCAN": -55, "r²SCAN": -54}}}}, {"charge": 0, "net_spin_μB": 0, "structure_in_HSE06": {"point_group_within_0.04_Å": "3m", "in_words": "One H lies between the sites, with 1 Al at 1.63 Å. One Al has 1 H at 1.63 Å, 3 Se at 2.44 Å and 1 Se at 2.82 Å, and lies 0.64 Å from a site of Zn, which in the perfect crystal has 4 neighbours at a mean 2.47 Å.", "nearest_atoms_Å": ["H 0.47 0.47 -0.47", "Al -0.47 -0.47 0.47", "Se -2.39 0.59 -0.59", "Se 0.59 -2.39 -0.59", "Se 0.59 0.59 2.39", "Se -2.10 -2.10 2.10"]}, "Bader_charges_and_volumes_in_HSE06": "H -0.75 e and 8.7 Å³; Al +2.23 e and 6.1 Å³", "elastic_dipole_eV": {"HSE06": [0.4, 0.4, 0.4, 1.0, 1.0, -1.0], "DD-r²SCAN": [0.7, 0.7, 0.7, 1.1, 1.1, -1.1], "r²SCAN": [0.9, 0.9, 0.9, 1.1, 1.1, -1.1]}, "relaxation_volume_Å3": {"HSE06": 1.0, "DD-r²SCAN": 1.7, "r²SCAN": 2.1}, "slopes_of_the_formation_energy": {"meV_per_%_of_biaxial_strain": {"(0 0 1), (0 1 0), (1 0 0)": {"HSE06": -3, "DD-r²SCAN": -6, "r²SCAN": -7}}, "meV_per_%_of_strain_under_uniaxial_stress": {"[1 1 0], [1 0 -1], [0 1 -1]": {"HSE06": 8, "DD-r²SCAN": 7, "r²SCAN": 7}, "[1 -1 0], [0 1 1], [1 0 1]": {"HSE06": -12, "DD-r²SCAN": -13, "r²SCAN": -14}}}}], "levels": [{"transition": "(+2/0)", "above_the_valence_band_eV": {"HSE06": 1.01, "DD-r²SCAN": 1.08, "r²SCAN": 0.57}, "growth_of_its_distance_from_the_valence_band_meV_per_GPa": {"HSE06": -64, "DD-r²SCAN": -60, "r²SCAN": -61}, "growth_of_its_distance_from_the_conduction_band_meV_per_GPa": {"HSE06": 136, "DD-r²SCAN": 130, "r²SCAN": 127}}], "agreement_of_the_methods": "Each of the defect's volumes and slopes has 3 methods. Of the 12 that aren't close to zero, they agree on every sign, and their range is a median 5% of the largest size. They agree on the order of the charges' volumes.", "series_in_HSE06": {"hydrostatic_pressure": {"volume_change_%": [-1.5, 0.0, 1.5], "pressure_GPa": [0.97, 0.0, -0.9], "band_gap_eV": [2.406, 2.338, 2.271], "charge_+2": {"change_in_formation_energy_meV": [126, 0, -124], "the_same_at_the_conduction_band_meV": [262, 0, -259], "mean_distance_from_H_to_its_1_nearest_Se_Å": [1.47, 1.47, 1.47], "mean_distance_from_Al_to_its_4_nearest_Se_Å": [2.404, 2.412, 2.42]}, "charge_0": {"change_in_formation_energy_meV": [6, 0, -7], "mean_distance_from_H_to_its_1_nearest_Al_Å": [1.63, 1.629, 1.627], "mean_distance_from_Al_to_its_1_nearest_H_Å": [1.63, 1.629, 1.627]}, "(+2/0)_above_the_valence_band_eV": [0.954, 1.014, 1.073]}, "biaxial_strain_on_(0 0 1)_unless_another_is_named": {"strain_%": [-2.0, -1.0, 0.0, 1.0, 2.0], "stress_GPa": [-1.69, -0.82, 0.0, 0.77, 1.49], "volume_change_per_unit_strain": 0.85, "band_gap_eV": [2.35, 2.347, 2.338, 2.248, 2.16], "rise_of_the_valence_top_beyond_its_mean_slope_meV": [60, 28, 0, 51, 98], "what_spin–orbit_coupling_would_add_to_that_rise_meV": [1, 0, 0, -23, -39], "charge_+2": {"plane": ["(0 0 1)", "(0 0 1)", null, "(0 1 0)", "(0 1 0)"], "change_in_formation_energy_meV": [224, 114, 0, 18, 22], "the_same_at_the_conduction_band_meV": [247, 132, 0, -163, -334], "mean_distance_from_H_to_its_1_nearest_Se_Å": [1.477, 1.473, 1.47, 1.471, 1.472], "mean_distance_from_Al_to_its_4_nearest_Se_Å": [2.402, 2.407, 2.412, 2.416, 2.42]}, "charge_0": {"change_in_formation_energy_meV": [12, 5, 0, -2, -1], "mean_distance_from_H_to_its_1_nearest_Al_Å": [1.63, 1.629, 1.629, 1.628, 1.627], "mean_distance_from_Al_to_its_1_nearest_H_Å": [1.63, 1.629, 1.629, 1.628, 1.627]}, "(+2/0)_above_the_valence_band_eV": [0.908, 0.959, 1.014, 1.004, 1.003]}, "uniaxial_stress_along_[1 1 0]_unless_another_is_named": {"strain_%": [-1.0, 0.0, 1.0], "stress_GPa": [-0.81, 0.0, 0.78], "volume_change_per_unit_strain": 0.43, "band_gap_eV": [2.311, 2.338, 2.292], "rise_of_the_valence_top_beyond_its_mean_slope_meV": [45, 0, 26], "what_spin–orbit_coupling_would_add_to_that_rise_meV": [-19, 0, -5], "charge_+2": {"direction": ["[1 -1 0]", null, "[1 0 1]"], "change_in_formation_energy_meV": [117, 0, -6], "the_same_at_the_conduction_band_meV": [63, 0, -98], "mean_distance_from_H_to_its_1_nearest_Se_Å": [1.47, 1.47, 1.471], "mean_distance_from_Al_to_its_4_nearest_Se_Å": [2.41, 2.412, 2.413]}, "charge_0": {"direction": ["[1 1 0]", null, "[1 -1 0]"], "change_in_formation_energy_meV": [-9, 0, -12], "mean_distance_from_H_to_its_1_nearest_Al_Å": [1.629, 1.629, 1.628], "mean_distance_from_Al_to_its_1_nearest_H_Å": [1.629, 1.629, 1.628]}, "(+2/0)_above_the_valence_band_eV": [0.951, 1.014, 1.011]}}, "run_times": ["HSE06 relaxation and search for lower states of the perfect supercell, in the DFT code (256 atoms): 128 s on one H200.", "HSE06 relaxation and search for lower states, in the DFT code, 2 runs (257 atoms): 146 to 150 s each on one H100.", "HSE06 relaxations and searches for lower states under strain of the perfect supercell, in the DFT code, 6 runs (256 atoms): 233 to 467 s each on one H200.", "HSE06 relaxations and searches for lower states under strain, in the DFT code, 2 runs (257 atoms): 1,080 to 1,144 s each on one H100.", "DD-r²SCAN relaxation and search for lower states of the perfect supercell, in the DFT code (256 atoms): 177 s on one H200.", "DD-r²SCAN relaxation and search for lower states, in the DFT code, 2 runs (257 atoms): 203 to 221 s each on one H100.", "r²SCAN relaxation and search for lower states of the perfect supercell, in the DFT code (256 atoms): 510 s on 32 vCPUs (Intel Xeon).", "r²SCAN relaxation and search for lower states, in the DFT code, 2 runs (257 atoms): 865 to 912 s each on 32 vCPUs (AMD EPYC 9755)."]}